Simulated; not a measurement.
{"property": "formation energy and charge levels of a defect in a 2D semiconductor or insulator", "host": "monolayer InSe (GaSe type)", "formula": "InSe", "defect": "an interstitial of Pd inside the layer", "symbol": "Pd_i", "series": ["Interstitials in monolayer InSe, with what is put in changing", "Monolayers with Pd as an interstitial, with the host changing"], "method": "Plane-wave PAW DFT in our DFT code, on a free-standing monolayer that repeats only in its plane, with no symmetry and no vibrations. r²SCAN+rVV10 made 89 rough relaxations in a cell of 36 sites at one k-point, from different sites, remade bonds, random moves and net spins, and from the lowest neutral shapes among 120 relaxations in a learned potential. The search had no starts from the learned potential PET-MAD. In 3,051 other cases its starts gave a neutral form over 0.1 eV (4% of a typical gap) below the other first starts' in 1.0%, and such a form of another defect in 2.4%. That test covered only neutral states. r²SCAN+rVV10 relaxed the lowest few at each charge in the main cell of 144 sites at Γ, and HSE06, which has no dispersion here, relaxed the lowest few of those, and each charge's shape at the next. r²SCAN+rVV10 also tried HSE06's lowest. rev-vdW-DF2 relaxed only r²SCAN+rVV10's lowest, or failing that HSE06's. Each of these three functionals has its own lattice, which is held. Forces were brought under 0.025 eV/Å. The charges from −2 to +2 were tried. The screened hybrid is a single point on HSE06's structure. It is r²SCAN with a share of exact exchange that follows the sheet's calculated screening, from 14% at short range to 100% at long range. Spin–orbit coupling is only in the values that name it, which are single points with any moment along the normal. Each listed charge's lowest state in the main cell was tested by our DFT code's search for lower electronic states. A charged cell is corrected to a lone defect by our own form of the dielectric-slab correction (after Komsa and others, Phys. Rev. X 4, 031044), with r²SCAN+rVV10's static polarisabilities and the far atoms' potentials.", "lab_check_and_known_error": "This kind missed its lab check for levels, sites and ionisation energies, and passed it for the type of doping. The levels were measured by tunnelling in Mo and W dichalcogenides on substrates, while these sheets are free, and are themselves uncertain by 0.1 to 0.35 eV. With spin–orbit shifts added, HSE06's one-electron levels missed 21 measured depths by 0.30 eV on average (14% of the gap, against a mark of 10%), mostly by being shallower, and ordered 87% of clearly different pairs rightly. Its charge transition levels missed 12 by 0.29 eV (15%), the screened hybrid's by 0.27 (14%), and both ordered only 55% rightly. HSE06 had the measured type of doping in 24 of 26 cases, and the site, shape or spin in 10 of 14, some of them measured on thicker crystals, and two hosts' ionisation energies missed by 3% on average. Before doubtful measurements were set aside those were 25 of 29, 10 of 15 and, for three hosts, 6%. No formation energy was checked against a measurement. In r²SCAN+rVV10, and mostly in Mo and W dichalcogenides, a cell about twice as large moved formation energies and levels by 0.02 eV on average (under 1% of the mean energy or gap), though a shallow carrier's can move by 0.2. In that functional VASP repeated 49 formation energies to 0.02 eV on average (0.7% of their mean size), and 99 levels to under 0.01 eV (0.3% of the gap). In 59 cases from across this kind, a search with three times the starts found an HSE06 state that was over 0.1 eV lower (4% of a typical gap) at 10 of 195 charges, by up to 0.85 eV, though at none in a Mo or W dichalcogenide.", "definitions": "A defect counts as named while its guests stay near their sites and no other atom leaves its own by most of a bond. Other defects of the same atoms, such as swaps, weren't searched in full. Charge transition levels are thermodynamic, between the lowest shapes and spins found at each charge, and include the weakly screened energy of charging a sheet in vacuum. Of the band gaps, only the screened hybrid's and G₀W₀'s have that energy too, so a level just beyond another method's edge (a negative depth) can be inside a free sheet's gap. The screened hybrid's depths can be a few tenths of an eV too large, as its gap is mostly wider than G₀W₀'s and lacks spin–orbit coupling. A substrate or a dielectric would narrow the gap, and make donors and acceptors shallower. A carrier spreads over the cell if its mean weight on the outer half of the atoms is over 60% of that on all. A charge that is only such a carrier isn't counted, and a method that doesn't hold a charge has no value for its levels. A defect that is positive at mid-gap acts as a donor, and one that is negative as an acceptor, while a neutral one may still be a deep trap. There two charges are given where a level lies within 0.1 eV, and a neutral defect's spread carrier counts as given up. The screening length is 2π times the in-plane polarisability. One-electron levels are Kohn–Sham eigenvalues above that method's valence band, aligned by the far atoms with no charge correction. They're among the ten bands on either side of the last filled one, less those that spread over the cell. Without spin or spin–orbit coupling each holds two electrons. HSE06's solid reservoirs have r²SCAN+rVV10's cells, which are scaled to its own minimum unless they hold layers, chains or molecules. In a limit that is rich in one of the host's elements, the monolayer sets the other's, and no further compound is considered. A method in which the monolayer is unstable against its elements has no such limits. Heights count from the bent sheet, and nearest atoms are in Å from the defect's middle, with z along the normal. Moments are Hirshfeld's. A small v is a vacancy.", "notes": ["HSE06 suits metals poorly, so its formation energies that rest on metallic Pd are less sure, though the levels don't rest on that. In HSE06, r²SCAN+rVV10 and rev-vdW-DF2 that metal has a cohesion of about 3.0, 4.4 and 4.0 eV an atom.", "At the charge -1, HSE06 didn't hold a further electron at the defect, though a run held it with the same atoms as another defect.", "In r²SCAN+rVV10 the level to the charge -2 lies well inside the conduction band, and isn't listed."], "host_values": {"lattice_constants_Å": {"HSE06": [4.039], "r²SCAN+rVV10": [4.007], "rev-vdW-DF2": [4.049]}, "bonds_in_HSE06_Å": {"In–Se": [2.65], "In–In": [2.8]}, "band_gap_eV": {"HSE06": 2.27, "screened hybrid": 3.18, "r²SCAN+rVV10": 2.07, "rev-vdW-DF2": 1.46, "r²SCAN+rVV10 with spin–orbit coupling": 2.05, "G₀W₀ from r²SCAN, on HSE06's structure": 3.02}, "valence_band_from_the_vacuum_eV": {"HSE06": -6.43, "screened hybrid": -6.95, "r²SCAN+rVV10": -6.27, "rev-vdW-DF2": -6.16, "r²SCAN+rVV10 with spin–orbit coupling": -6.24}, "static_screening_length_in_r²SCAN+rVV10_Å": 40.1, "carriers_trapped_by_the_perfect_sheet": {"about": "In the same cells and methods, the sheet with no defect was searched for a pair of holes or of electrons that traps itself, from joined atoms and broken bonds, and in HSE06 for a single carrier, from a few distortions. A positive depth means that they are lower trapped than in the band, and a negative one that the state is metastable. No barrier to trapping was calculated, and none of this was checked against a measurement.", "states": [{"carriers": "a hole", "structure_in_HSE06": "No bond is made or broken. The largest moment is 0.09 μB, on Se.", "transition": "(+1/0)", "above_the_valence_band_eV": {"HSE06": -0.24, "screened hybrid": 0.2}}, {"carriers": "two holes", "structure_in_HSE06": "One In lies 1.09 Å outwards from a site of In, with 3 Se at 2.52 Å. One In lies 1.09 Å outwards from a site of In, with 3 Se at 2.52 Å. Those two sites are 2.80 Å apart, one above the other.", "transition": "(+2/0)", "above_the_valence_band_eV": {"HSE06": -0.41, "screened hybrid": -0.05, "r²SCAN+rVV10": -0.74}}]}, "formation_energy_eV_per_formula_unit": {"HSE06": -1.29, "r²SCAN+rVV10": -1.2, "rev-vdW-DF2": -0.89}}, "formation_energy_when_neutral_eV": {"from fcc Pd": {"HSE06": -0.16, "r²SCAN+rVV10": 0.24, "rev-vdW-DF2": 0.24}}, "energy_released_as_the_free_neutral_atom_joins_the_sheet_eV": {"HSE06": 3.11, "r²SCAN+rVV10": 4.18, "rev-vdW-DF2": 3.78}, "charge_with_the_Fermi_level_at_mid_gap": {"HSE06": "0", "screened hybrid": "0", "rev-vdW-DF2": "0"}, "charges_stable_within_the_gap": {"HSE06": [1, 0], "screened hybrid": [1, 0]}, "charge_transition_levels": [{"transition": "(+2/+1)", "from_the_vacuum_eV": {"HSE06": -6.92, "screened hybrid": -7.03, "r²SCAN+rVV10": -6.93, "rev-vdW-DF2": -6.84, "r²SCAN+rVV10 with spin–orbit coupling": -6.92}, "above_the_valence_band_eV": {"HSE06": -0.49, "screened hybrid": -0.09, "r²SCAN+rVV10": -0.66, "rev-vdW-DF2": -0.68, "r²SCAN+rVV10 with spin–orbit coupling": -0.68}, "below_the_conduction_band_eV": {"HSE06": 2.75, "screened hybrid": 3.26, "r²SCAN+rVV10": 2.74, "rev-vdW-DF2": 2.14, "r²SCAN+rVV10 with spin–orbit coupling": 2.73}, "notes_on_the_results": {"caution": ["In HSE06 and the screened hybrid the perfect sheet's own level for trapped holes is deeper than this one or within 0.2 eV of it, so in this step the defect holds them little better, if at all."]}}, {"transition": "(+1/0)", "from_the_vacuum_eV": {"HSE06": -5.9, "screened hybrid": -5.95, "r²SCAN+rVV10": -5.94, "rev-vdW-DF2": -5.99, "r²SCAN+rVV10 with spin–orbit coupling": -5.94}, "above_the_valence_band_eV": {"HSE06": 0.53, "screened hybrid": 0.99, "r²SCAN+rVV10": 0.33, "rev-vdW-DF2": 0.17, "r²SCAN+rVV10 with spin–orbit coupling": 0.3}, "below_the_conduction_band_eV": {"HSE06": 1.74, "screened hybrid": 2.19, "r²SCAN+rVV10": 1.74, "rev-vdW-DF2": 1.29, "r²SCAN+rVV10 with spin–orbit coupling": 1.75}}], "agreement_of_the_methods": "HSE06, r²SCAN+rVV10 and rev-vdW-DF2 disagree on the sign of the formation energy from the elements, and span 0.40 eV, or 167% of the largest. HSE06, screened hybrid and rev-vdW-DF2 agree on its charge at mid-gap. From the vacuum, the 4 functionals' (+2/+1) levels span 0.19 eV, or 8% of HSE06's gap. From the vacuum, the 4 functionals' (+1/0) levels span 0.09 eV, or 4% of HSE06's gap.", "states": [{"charge": 2, "method": "HSE06", "net_spin_μB": 0, "structure": "One Pd lies in the sheet's middle plane, in line with a site of Se along the normal, with 2 Se at 2.54 Å and 6 In at 2.87 Å.", "Bader_charges_e": ["Pd -0.37"], "one_electron_levels_in_the_gap_eV": {"HSE06": ["0.63: empty, 45% on Se, 38% on In, 17% on Pd"], "r²SCAN+rVV10 with spin–orbit coupling": ["0.28 (×2): empty", "1.88 (×2): empty"]}, "charge_correction_eV": 2.74, "nearest_atoms": ["Pd 0.00 0.00 -0.01", "Se 0.00 0.00 2.53", "Se 0.00 0.00 -2.55", "In -2.13 1.23 -1.48", "In -2.13 1.23 1.47", "In 0.00 -2.46 -1.48", "In 0.00 -2.46 1.47", "In 2.14 1.23 -1.48", "In 2.14 1.23 1.47"]}, {"charge": 1, "method": "HSE06", "net_spin_μB": 1, "structure": "One Pd lies in the sheet's middle plane, in line with a site of Se along the normal, with 2 Se at 2.62 Å and 6 In at 2.83 Å.", "largest_moments_μB": ["Pd 0.26", "Se 0.08", "Se 0.08", "In 0.05", "In 0.05", "In 0.05", "In 0.05"], "Bader_charges_e": ["Pd -0.40"], "one_electron_levels_in_the_gap_eV": {"HSE06": ["0.31: up, filled, 50% on Se, 36% on In, 15% on Pd", "1.06: down, empty, 39% on In, 39% on Se, 22% on Pd"], "r²SCAN+rVV10 with spin–orbit coupling": ["0.28: filled", "0.64: empty"]}, "charge_correction_eV": 0.69, "nearest_atoms": ["Pd 0.00 0.00 0.00", "Se 0.00 0.00 2.62", "Se 0.00 0.00 -2.62", "In 2.11 1.22 1.45", "In 2.11 1.22 -1.45", "In -2.11 1.22 1.45", "In -2.11 1.22 -1.45", "In 0.00 -2.44 1.45", "In 0.00 -2.44 -1.45"]}, {"charge": 0, "method": "HSE06", "net_spin_μB": 0, "structure": "One Pd lies 0.21 Å from the sheet's middle plane, in line with a site of Se along the normal, with 6 In at 2.65 (×3) and 2.73 (×3) Å and 1 Se at 2.81 Å.", "Bader_charges_e": ["Pd -0.67"], "one_electron_levels_in_the_gap_eV": {"HSE06": ["0.04 (×2): filled, 64% on Se, 33% on In", "0.20: filled, 57% on Se, 23% on In, 20% on Pd"], "r²SCAN+rVV10 with spin–orbit coupling": ["0.03 (×4): filled", "0.21 (×2): filled"]}, "nearest_atoms": ["Pd 0.00 0.00 -0.20", "In 1.98 1.14 -1.53", "In -1.98 1.14 -1.54", "In 0.00 -2.29 -1.54", "In 0.00 -2.12 1.51", "In 1.84 1.06 1.51", "In -1.84 1.06 1.51", "Se 0.00 0.00 -3.01", "Se 0.00 0.00 3.17"], "next_states_found": [{"higher_by_eV": {"HSE06": 0.07}, "net_spin_μB": 0, "structure": "One Pd lies in the sheet's middle plane, in line with a site of Se along the normal, with 2 Se at 2.69 Å and 6 In at 2.79 Å."}]}], "lowest_neutral_shapes_of_the_search": [{"method": "r²SCAN+rVV10, roughly, in the small cell", "above_the_lowest_eV": 0.0, "net_spin_μB": 0, "structure": "One Pd lies 0.20 Å from the sheet's middle plane, in line with a site of Se along the normal, with 6 In at 2.64 (×3) and 2.72 (×3) Å and 1 Se at 2.82 Å."}, {"method": "r²SCAN+rVV10, roughly, in the small cell", "above_the_lowest_eV": 0.02, "net_spin_μB": 0, "structure": "One Pd lies in the sheet's middle plane, in line with a site of Se along the normal, with 6 In at 2.67 (×4) and 2.68 (×2) Å and 2 Se at 3.06 and 3.10 Å."}, {"method": "r²SCAN+rVV10, roughly, in the small cell", "above_the_lowest_eV": 0.06, "net_spin_μB": 0, "structure": "One Pd lies in the sheet's middle plane, in line with a site of Se along the normal, with 2 Se at 2.70 Å and 6 In at 2.78 Å."}, {"method": "r²SCAN+rVV10, roughly, in the small cell", "above_the_lowest_eV": 0.3, "net_spin_μB": 0, "structure": "One Pd lies in the sheet's middle plane, in a hollow, with 6 In at 2.69 Å."}], "run_times": ["r²SCAN+rVV10 single point in our DFT code (36 atoms): 12 s on 4 vCPUs (AMD EPYC).", "r²SCAN+rVV10 rough relaxations of the search, up to eight in turn, in our DFT code, 17 runs (37 atoms): 82 to 634 s each on 4 vCPUs (AMD EPYC 9755).", "relaxations with a learned potential, and not DFT (37 atoms): 5 s on one shared H100.", "r²SCAN+rVV10 single point in our DFT code, 5 runs (144 to 145 atoms): 79 to 336 s each on 16 vCPUs (AMD EPYC, AMD EPYC 9755).", "r²SCAN+rVV10 relaxation in our DFT code, 11 runs (145 atoms): 204 to 1,477 s each on 16 vCPUs (AMD EPYC 9755, Intel Xeon 6975P-C, Intel Xeon Platinum 8488C).", "HSE06 single point in our DFT code (144 atoms): 15 s on one H200.", "HSE06 relaxation in our DFT code, 6 runs (145 atoms): 15 to 29 s each on one H100.", "HSE06 search for a lower electronic state in our DFT code, 4 runs (145 atoms): 54 to 66 s each on one H100.", "r²SCAN+rVV10 search for a lower electronic state in our DFT code, 4 runs (145 atoms): 570 to 942 s each on 16 vCPUs (AMD EPYC 9755, Intel Xeon 6975P-C).", "screened hybrid single point in our DFT code (144 atoms): 53 s on one H200.", "screened hybrid single point with a search for a lower electronic state in our DFT code, 3 runs (145 atoms): 79 to 184 s each on one H100.", "rev-vdW-DF2 single point in our DFT code (144 atoms): 48 s on 16 vCPUs (AMD EPYC).", "rev-vdW-DF2 relaxation with a search for a lower electronic state in our DFT code, 3 runs (145 atoms): 189 to 672 s each on 16 vCPUs (AMD EPYC 9755).", "r²SCAN+rVV10 spin–orbit single point in our DFT code (144 atoms): 18 s on one H200.", "r²SCAN+rVV10 spin–orbit single point with a search for a lower electronic state in our DFT code, 3 runs (145 atoms): 29 to 56 s each on one H100."]}